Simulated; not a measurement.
{"series": "the reactions of one O vacancy (at O231, a vacancy of O) in a stack of La-doped HfO₂/SiO₂ on Si(001), by the reagent", "what_changes": "the reagent", "about": "These values are gathered from the members' own records, and the series may have further members that aren't given here. A pair of members is compared in the methods that have both. The methods disagree on it if two put it in opposite orders, each by more than any stated margin, and it's otherwise too close to tell if one is within that margin. Signs are counted likewise. A percentage is null where the mean size is within the margin. Agreement between methods doesn't show that they're right.", "quantities": [{"quantity": "the barrier from the start, in eV", "methods_and_checks": [{"for": ["H that leaves"], "about": "Plane-wave PAW DFT, with waves that fade out about a cutoff of 510 eV and end at 561, the one k-point (¼, ¼, ¼) and 0.01 eV of Gaussian smearing. A learned potential proposed each route, and r²SCAN and HSE06 each relaxed its ends and its elastic band, unless a member's note says otherwise. The other hybrids are single points on HSE06's path, and the other functionals on r²SCAN's. Each member has its own lowest route, so the partner atoms can differ, as well as what the series changes. A route has a start and an end. Each is this route's own local minimum, with the reactants or the products side by side, and their lowest form can lie well under it. Against 10 measured activation energies of H₂'s reaction with dangling bonds and of the H's loss, with zero-point terms, HSE06 was 0.35 eV off on average (16% of their size). That missed our marks, but beat predicting no change between like cases. The others' mean misses were: HISS 0.36 eV (17%), r²SCAN 0.39 eV (18%). At the Si and Ge of a channel, its barriers counted from H₂ in the gas were on average 0.33 eV too low (21%), and its energies to free an H atom 0.48 eV too high (18%). Some of the measured barriers count from H₂ dissolved in the oxide, which could move that first error by 0.1 eV (6%) either way. Those are all in Si, SiGe, SiC or SiO₂, and no other material's, passivant's or step's energy was checked."}, {"for": ["H₂"], "about": "Plane-wave PAW DFT, with waves that fade out about a cutoff of 510 eV and end at 561, the one k-point (¼, ¼, ¼) and 0.01 eV of Gaussian smearing. A learned potential proposed each route, and r²SCAN and HSE06 each relaxed its ends and its elastic band, unless a member's note says otherwise. The other hybrids are single points on HSE06's path, and the other functionals on r²SCAN's. Each member has its own lowest route, so the partner atoms can differ, as well as what the series changes. A route has a start and an end. Each is this route's own local minimum, with the reactants or the products side by side, and their lowest form can lie well under it. A site alone was relaxed once from the clean stack's structure, with no search for lower forms. Against 10 measured activation energies of H₂'s reaction with dangling bonds and of the H's loss, with zero-point terms, HSE06 was 0.35 eV off on average (16% of their size). That missed our marks, but beat predicting no change between like cases. The others' mean misses were: HISS 0.36 eV (17%), r²SCAN 0.39 eV (18%). At the Si and Ge of a channel, its barriers counted from H₂ in the gas were on average 0.33 eV too low (21%), and its energies to free an H atom 0.48 eV too high (18%). Some of the measured barriers count from H₂ dissolved in the oxide, which could move that first error by 0.1 eV (6%) either way. Those are all in Si, SiGe, SiC or SiO₂, and no other material's, passivant's or step's energy was checked."}], "members": [{"member": "H that leaves", "note": "The step is H in the O vacancy → the vacancy + H on a nearby anion, in a cell of charge +1. In HSE06 the program warned that an end may lie above its minimum, which would make the barrier from it too low. In HSE06 an atom over 5 Å away moves by over 0.4 Å between the ends, so the energies may include a change in the stack itself. In HSE06 the path dips at least 0.12 eV under its start on that side of the top, so the barrier from that dip is higher. The two paths differ in whether O150–Hf255, O198–Hf242, O226–Hf243, O278–Hf279, Hf197–O222 and O226–Hf265 change, so some of the functionals' spread may come from that.", "HSE06": 1.3, "HISS": 1.48, "r²SCAN": 1.55}, {"member": "H₂", "note": "The step is the O vacancy + H₂ → 2 H on its cations.", "HSE06": 0.5, "HISS": 0.59, "r²SCAN": 0.44, "r²SCAN+rVV10": 0.43, "RPBE": 0.48}], "agreement": {"margin": 0.05, "all methods": {"on_each_member's_sign": {"agree": 2, "disagree": 0}, "on_each_pair's_order": {"agree": 1, "disagree": 0}}, "HISS against HSE06": {"on_each_member's_sign": {"agree": 2, "disagree": 0}, "on_each_pair's_order": {"agree": 1, "disagree": 0}, "mean_difference": 0.135, "mean_absolute_difference_as_percent_of_the_mean_size": 15.0, "mean_absolute_difference_in_changes_between_members_as_percent_of_their_mean_size": 11.2}, "r²SCAN against HSE06": {"on_each_member's_sign": {"agree": 2, "disagree": 0}, "on_each_pair's_order": {"agree": 1, "disagree": 0}, "mean_difference": 0.095, "mean_absolute_difference_as_percent_of_the_mean_size": 17.2, "mean_absolute_difference_in_changes_between_members_as_percent_of_their_mean_size": 38.8}}}, {"quantity": "the reverse barrier, in eV", "methods_and_checks": [{"for": ["H that leaves"], "about": "Plane-wave PAW DFT, with waves that fade out about a cutoff of 510 eV and end at 561, the one k-point (¼, ¼, ¼) and 0.01 eV of Gaussian smearing. A learned potential proposed each route, and r²SCAN and HSE06 each relaxed its ends and its elastic band, unless a member's note says otherwise. The other hybrids are single points on HSE06's path, and the other functionals on r²SCAN's. Each member has its own lowest route, so the partner atoms can differ, as well as what the series changes. A route has a start and an end. Each is this route's own local minimum, with the reactants or the products side by side, and their lowest form can lie well under it. Against 10 measured activation energies of H₂'s reaction with dangling bonds and of the H's loss, with zero-point terms, HSE06 was 0.35 eV off on average (16% of their size). That missed our marks, but beat predicting no change between like cases. The others' mean misses were: HISS 0.36 eV (17%), r²SCAN 0.39 eV (18%). At the Si and Ge of a channel, its barriers counted from H₂ in the gas were on average 0.33 eV too low (21%), and its energies to free an H atom 0.48 eV too high (18%). Some of the measured barriers count from H₂ dissolved in the oxide, which could move that first error by 0.1 eV (6%) either way. Those are all in Si, SiGe, SiC or SiO₂, and no other material's, passivant's or step's energy was checked."}, {"for": ["H₂"], "about": "Plane-wave PAW DFT, with waves that fade out about a cutoff of 510 eV and end at 561, the one k-point (¼, ¼, ¼) and 0.01 eV of Gaussian smearing. A learned potential proposed each route, and r²SCAN and HSE06 each relaxed its ends and its elastic band, unless a member's note says otherwise. The other hybrids are single points on HSE06's path, and the other functionals on r²SCAN's. Each member has its own lowest route, so the partner atoms can differ, as well as what the series changes. A route has a start and an end. Each is this route's own local minimum, with the reactants or the products side by side, and their lowest form can lie well under it. A site alone was relaxed once from the clean stack's structure, with no search for lower forms. Against 10 measured activation energies of H₂'s reaction with dangling bonds and of the H's loss, with zero-point terms, HSE06 was 0.35 eV off on average (16% of their size). That missed our marks, but beat predicting no change between like cases. The others' mean misses were: HISS 0.36 eV (17%), r²SCAN 0.39 eV (18%). At the Si and Ge of a channel, its barriers counted from H₂ in the gas were on average 0.33 eV too low (21%), and its energies to free an H atom 0.48 eV too high (18%). Some of the measured barriers count from H₂ dissolved in the oxide, which could move that first error by 0.1 eV (6%) either way. Those are all in Si, SiGe, SiC or SiO₂, and no other material's, passivant's or step's energy was checked."}], "members": [{"member": "H that leaves", "note": "The step is H in the O vacancy → the vacancy + H on a nearby anion, in a cell of charge +1. In HSE06 the program warned that an end may lie above its minimum, which would make the barrier from it too low. In HSE06 an atom over 5 Å away moves by over 0.4 Å between the ends, so the energies may include a change in the stack itself. In HSE06 the path dips at least 0.12 eV under its start on that side of the top, so the barrier from that dip is higher. The two paths differ in whether O150–Hf255, O198–Hf242, O226–Hf243, O278–Hf279, Hf197–O222 and O226–Hf265 change, so some of the functionals' spread may come from that.", "HSE06": 0.66, "HISS": 0.73, "r²SCAN": 0.53}, {"member": "H₂", "note": "The step is the O vacancy + H₂ → 2 H on its cations.", "HSE06": 1.09, "HISS": 1.28, "r²SCAN": 1.09, "r²SCAN+rVV10": 1.08, "RPBE": 1.0}], "agreement": {"margin": 0.05, "all methods": {"on_each_member's_sign": {"agree": 2, "disagree": 0}, "on_each_pair's_order": {"agree": 1, "disagree": 0}}, "HISS against HSE06": {"on_each_member's_sign": {"agree": 2, "disagree": 0}, "on_each_pair's_order": {"agree": 1, "disagree": 0}, "mean_difference": 0.13, "mean_absolute_difference_as_percent_of_the_mean_size": 14.9, "mean_absolute_difference_in_changes_between_members_as_percent_of_their_mean_size": 27.9}, "r²SCAN against HSE06": {"on_each_member's_sign": {"agree": 2, "disagree": 0}, "on_each_pair's_order": {"agree": 1, "disagree": 0}, "mean_difference": -0.065, "mean_absolute_difference_as_percent_of_the_mean_size": 7.4, "mean_absolute_difference_in_changes_between_members_as_percent_of_their_mean_size": 30.2}}}, {"quantity": "the reaction energy, in eV", "methods_and_checks": [{"for": ["H that leaves"], "about": "Plane-wave PAW DFT, with waves that fade out about a cutoff of 510 eV and end at 561, the one k-point (¼, ¼, ¼) and 0.01 eV of Gaussian smearing. A learned potential proposed each route, and r²SCAN and HSE06 each relaxed its ends and its elastic band, unless a member's note says otherwise. The other hybrids are single points on HSE06's path, and the other functionals on r²SCAN's. Each member has its own lowest route, so the partner atoms can differ, as well as what the series changes. A route has a start and an end. Each is this route's own local minimum, with the reactants or the products side by side, and their lowest form can lie well under it. Against 10 measured activation energies of H₂'s reaction with dangling bonds and of the H's loss, with zero-point terms, HSE06 was 0.35 eV off on average (16% of their size). That missed our marks, but beat predicting no change between like cases. The others' mean misses were: HISS 0.36 eV (17%), r²SCAN 0.39 eV (18%). At the Si and Ge of a channel, its barriers counted from H₂ in the gas were on average 0.33 eV too low (21%), and its energies to free an H atom 0.48 eV too high (18%). Some of the measured barriers count from H₂ dissolved in the oxide, which could move that first error by 0.1 eV (6%) either way. Those are all in Si, SiGe, SiC or SiO₂, and no other material's, passivant's or step's energy was checked."}, {"for": ["H₂"], "about": "Plane-wave PAW DFT, with waves that fade out about a cutoff of 510 eV and end at 561, the one k-point (¼, ¼, ¼) and 0.01 eV of Gaussian smearing. A learned potential proposed each route, and r²SCAN and HSE06 each relaxed its ends and its elastic band, unless a member's note says otherwise. The other hybrids are single points on HSE06's path, and the other functionals on r²SCAN's. Each member has its own lowest route, so the partner atoms can differ, as well as what the series changes. A route has a start and an end. Each is this route's own local minimum, with the reactants or the products side by side, and their lowest form can lie well under it. A site alone was relaxed once from the clean stack's structure, with no search for lower forms. Against 10 measured activation energies of H₂'s reaction with dangling bonds and of the H's loss, with zero-point terms, HSE06 was 0.35 eV off on average (16% of their size). That missed our marks, but beat predicting no change between like cases. The others' mean misses were: HISS 0.36 eV (17%), r²SCAN 0.39 eV (18%). At the Si and Ge of a channel, its barriers counted from H₂ in the gas were on average 0.33 eV too low (21%), and its energies to free an H atom 0.48 eV too high (18%). Some of the measured barriers count from H₂ dissolved in the oxide, which could move that first error by 0.1 eV (6%) either way. Those are all in Si, SiGe, SiC or SiO₂, and no other material's, passivant's or step's energy was checked."}], "members": [{"member": "H that leaves", "note": "The step is H in the O vacancy → the vacancy + H on a nearby anion, in a cell of charge +1. In HSE06 the program warned that an end may lie above its minimum, which would make the barrier from it too low. In HSE06 an atom over 5 Å away moves by over 0.4 Å between the ends, so the energies may include a change in the stack itself. In HSE06 the path dips at least 0.12 eV under its start on that side of the top, so the barrier from that dip is higher. The two paths differ in whether O150–Hf255, O198–Hf242, O226–Hf243, O278–Hf279, Hf197–O222 and O226–Hf265 change, so some of the functionals' spread may come from that.", "HSE06": 0.64, "HISS": 0.74, "r²SCAN": 1.03}, {"member": "H₂", "note": "The step is the O vacancy + H₂ → 2 H on its cations.", "HSE06": -0.59, "HISS": -0.69, "r²SCAN": -0.64, "r²SCAN+rVV10": -0.64, "RPBE": -0.52}], "agreement": {"margin": 0.05, "all methods": {"on_each_member's_sign": {"agree": 2, "disagree": 0}, "on_each_pair's_order": {"agree": 1, "disagree": 0}}, "HISS against HSE06": {"on_each_member's_sign": {"agree": 2, "disagree": 0}, "on_each_pair's_order": {"agree": 1, "disagree": 0}, "mean_difference": 0.0, "mean_absolute_difference_as_percent_of_the_mean_size": 16.3, "mean_absolute_difference_in_changes_between_members_as_percent_of_their_mean_size": 16.3}, "r²SCAN against HSE06": {"on_each_member's_sign": {"agree": 2, "disagree": 0}, "on_each_pair's_order": {"agree": 1, "disagree": 0}, "mean_difference": 0.17, "mean_absolute_difference_as_percent_of_the_mean_size": 35.8, "mean_absolute_difference_in_changes_between_members_as_percent_of_their_mean_size": 35.8}}}]}